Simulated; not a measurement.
{"formula": "Sr2MgPuO6", "space_group": "P2_1/c", "property": "magnetic ground state among collinear orders", "method": {"name": "r²SCAN+U (U = 1 eV on Pu)", "program": "dft", "known_error": "Our tests don't give its error for the magnetic order of a compound of Np or Pu, and it can choose the wrong order, or give one to a crystal that really has none."}, "notes": ["The moments are spins alone, and a site's is that within a sphere whose radius is about 0.4 of its atom's shortest bond.", "A label such as O1 counts that element's sites, in the structure's order.", "The values with spin–orbit coupling rest on a further run, with no atom moved and the spins started along c. All the others leave it out. A small change in an actinide's spin doesn't show that the coupling matters little.", "The moments on plutonium are the spins alone, without the orbital moment, which opposes the spin and is usually as large or larger. The real moments on plutonium, and their order, may be quite different, or they may vanish."], "caution": "Some of these results are doubtful; see the notes after them.", "structure": {"cell": {"a": 5.773, "b": 5.771, "c": 10, "beta": 125.51}, "sites": [["Sr", "4e", 0.2439, 0.0307, 0.7491], ["Mg", "2a", 0, 0, 0], ["Pu", "2d", 0.5, 0, 0.5], ["O", "4e", 0.1817, 0.2122, 0.4645], ["O", "4e", 0.2485, 0.718, 0.4624], ["O", "4e", 0.324, 0.0159, 0.2528]], "relaxed_in": "r²SCAN+U (U = 1 eV on Pu)", "starting_structure": "a calculated one from the Alexandria database"}, "values": {"magnetic_order": "ferromagnetic", "kind_of_order_is_decided_in_this_method": false, "net_moment_μB_per_formula_unit": 2.0, "magnetisation_T": 0.17, "site_moments_μB": {"Pu": 2.09, "O1": -0.08, "O2": -0.08, "O3": -0.08}, "with_spin_orbit": {"sizes_of_spin_moments_μB": {"Pu": 0.04}, "net_spin_moment_μB_per_formula_unit": 0.0}, "without_it_on_the_same_k_points": {"sizes_of_spin_moments_μB": {"Pu": 2.09}, "net_spin_moment_μB_per_formula_unit": 2.0}, "list_of_orders": [{"order": "spins opposed in half of the Pu–Pu pairs at 5.76 Å and 3/4 at 5.77 Å", "energy_meV_per_magnetic_atom": -0.1}, {"order": "parallel spins", "energy_meV_per_magnetic_atom": 0}, {"order": "spins opposed in all of the Pu–Pu pairs at 5.76 Å and 1/4 at 5.77 Å", "energy_meV_per_magnetic_atom": 0.1}, {"order": "spins opposed in half of the Pu–Pu pairs at 5.76 Å and half at 5.77 Å", "energy_meV_per_magnetic_atom": 0.1}]}, "ground_state": {"method": "r²SCAN+U", "program": "dft", "energy_above_hull_meV_per_atom": 17}, "notes_on_the_results": {"notes": ["A run with spin–orbit coupling can settle in several states, so it was started both afresh and from the saved density of a run without the coupling. A further start, from very small moments on Pu, ended 89 meV per Pu atom below the lower of those, which had a gap of 1.05 eV. So that further start gives the values with the coupling. In the state that is given, Pu's spin density nearly cancels within the atom, so its moment may exist only without the coupling. These starts can't rule out a still lower state. Each run that read the density was on the DFT code, and its time includes a repeat of the run that saved it.", "By their coarse meshes of k-points, the list's energies can be several meV off.", "The lowest orders that were compared lie within 1 meV per magnetic atom of each other, so in this method the crystal would order only below about 10 K, if at all, unless other pairs of spins couple more strongly.", "The magnetic order is undecided, since the lowest states are too close to rank with confidence. One of them has opposed spins and no net moment, and the values are for another.", "This is the lowest state found from nine collinear starts. The list's distances and energies, per Pu, are from rougher runs with fewer k-points, on the structure relaxed from parallel spins. With the full k-points, and relaxed only where that promised a gain, the best other state lies within 0.1 meV per Pu of it. The gap depends on the order: in r²SCAN+U and on the same k-points, another state, with opposed spins and no net moment, has a gap that is 0.20 eV wider. The list leaves out further states, from +0.3 up.", "The electrons with a U may settle in several states, and this is the lowest that a search found in this cell."]}}